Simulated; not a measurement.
{"fragment": "RuO4", "formula": "RuO4", "covered_by": "Al*, 16 in the cell, or 14.9 a nm²", "face": "RuAl(100)", "about": "Part of a network of reactions for the thermal atomic layer deposition of RuAl on itself. The slab was cut from the crystal at rev-vdW-DF2's lattice (a = 2.993 Å), and is 8.8 Å thick, with its lowest 57% of atoms held and Al outermost. In rev-vdW-DF2 it had the lowest surface energy of 8 endings of 5 low-index faces that aren't polar, each in its smallest cell, at chemical potentials midway between those of the film's equilibria with its two neighbouring solids. In rev-vdW-DF2's tests of this slab with Cl, CO and an adatom, a finer k-mesh than the energies' moved an energy of adsorption by up to 0.02 eV (0.9%), a wider cell (where the site was the same) by 0.02 eV (0.9%), and more held layers by 0.02 eV (1.2%), where the percentages are of those energies' mean size.", "method": "Plane-wave PAW DFT in our DFT code. rev-vdW-DF2 made the structures and vibrations, from starts that learned potentials proposed, and r²SCAN+rVV10, optB88-vdW and RPBE are single points on those structures. optB88-vdW is close kin to rev-vdW-DF2, so their agreement shows little. RPBE has no dispersion, so it binds large fragments too weakly, to the slab and to each other. A star marks what is adsorbed. Energies are electronic, with no zero-point energy unless they say so. PET-MAD ran with D3 dispersion. The slab is Al48Ru36, with its lowest 48 atoms held, in a cell of 1.07 nm² by 27.5 Å, with a dipole correction. Its k-mesh is 2×2 shifted for structures and 3×3 for energies, which are extrapolated from a Gaussian smearing of 0.2 eV. Each energy had a search for lower electronic states. rev-vdW-DF2's also tested for a magnet, and the other methods have spin only where it found one. In a bond or a structure the slab's atoms are marked (s) and the layer's (l), and z is from the slab's highest atom under the layer alone. Atoms count as bonded within 1.22 times the sum of their covalent radii plus 0.1 Å, and hollows of different stacking aren't told apart. Wavenumbers are with the slab held still, so by the reduced mass the stretch of a bond to one of its atoms is too low, by up to about half where that atom is much the lighter. The layer is held still too, so the stretch of a heavy atom's bond to one of its light atoms can be several times too low. The layer serves as the surface. Its atoms stay near their places in the lowest arrangement found in which all touch the slab, and none of the slab's moves by over about 1.8 Å. Each energy is taken against that layer alone. Whatever the equation names is added to the whole layer. Whether such a layer would form, or last at a process's temperature, isn't tested here.", "the_layer_alone_in_rev-vdW-DF2": {"copies_by_their_bonds": {"Al to 4 Al and 1 Ru": 8, "Al to 4 Al": 4, "no bond to the slab": 4}, "contacts_of_bonding_length_between_copies": {"Al–Al": 40}}, "known_errors": ["Against 9 binding energies of H, O and small molecules on Ru, Rh and Ir, derived from measurements, the mean absolute error was 0.33 eV (29% of the mean size) in rev-vdW-DF2, 0.49 (43%) in r²SCAN+rVV10, 0.33 (29%) in optB88-vdW and 0.29 (25%) in RPBE. In rev-vdW-DF2, all of them were too strong. RPBE's error is mostly that of NH₃ and two alkanes, which it binds too weakly or not at all. In rev-vdW-DF2, 7 differences between them of over 0.2 eV (0.61 on average) were 25% off, and 100% had the right sign. So rev-vdW-DF2 missed our pass mark (0.2 eV and 25%, with differences under 50% off and 85% right in sign). Trends between faces are barely tested. No measured case had a halogen, a precursor or a large ligand, or was on Mo or a compound.", "In all 26 whole reactions that were checked against tabulated enthalpies (of metal halides, carbonyls and RuO₄), all four methods put the way from the gaseous precursor to the film too far uphill, by a mean 1.6 to 1.9 eV a molecule (47% to 57% of the mean size). Their spread doesn't show this error, and how it's shared among the steps is unknown.", "That check is of clean faces. Among spectators only two values were checked, water's binding among O on Ru and CO's barrier to burning among O on Rh (with 0.44 of a layer, against the measured 0.5), and the mean absolute error was 0.18 eV (20% of the mean size) in rev-vdW-DF2, 0.33 (37%) in r²SCAN+rVV10, 0.18 (21%) in optB88-vdW and 0.27 (30%) in RPBE. These are too few for a pass.", "A lower arrangement may exist. A fragment that is no step's reactant has seldom had such a start.", "Of 161 random states and tops on covered faces, a search twice as long from another seed found one lower by over 0.1 eV for 29 (18%), by 1.12 eV at most, and only a higher one for 25. It found one for 1 of the 2 that had none.", "In 14 random cases with no spin in the narrower cells, VASP's r²SCAN+rVV10 gave the saddles' heights over their two ends within 0.008 eV of this program's on average (1.0% of their mean size), and 0.04 eV at worst."], "search": "The learned potential PET-MAD relaxed 112 starts, and then 96 changes to the lowest. The starts brought the free molecule down onto the layer, and as that could bond its centre to the surface, 72 more were docked. Another learned potential relaxed the lowest again, with more starts. DFT relaxed 5 of the proposed structures.", "reaction": "RuO4(g) → RuO4*", "its_energy_eV": {"covered": {"rev-vdW-DF2": -9.84, "r²SCAN+rVV10": -10.45, "optB88-vdW": -10.52, "RPBE": -7.62, "range": "2.90 eV, 30% of their mean size (0.68 eV without RPBE)", "signs": "agree"}, "clean": {"rev-vdW-DF2": -7.87, "r²SCAN+rVV10": -8.28, "optB88-vdW": -8.34, "RPBE": -6.24}}, "rise_from_the_clean_face_eV": {"rev-vdW-DF2": -1.96, "r²SCAN+rVV10": -2.16, "optB88-vdW": -2.17, "RPBE": -1.38, "range": "0.79 eV, 41% of their mean size (0.21 eV without RPBE)", "signs": "agree"}, "in_rev-vdW-DF2": {"bonded": "Ru to 4 Al; O to 2 Al (×3); O to 3 Al", "bonded_on_the_clean_face": "Ru to 2 Al and 2 Ru; O to 2 Al (×4)", "bonds_to_the_slab_Å": {"Ru1–Al(l)": [2.28, 2.63, 2.88, 2.92], "O2–Al(l)": [1.79, 1.79], "O3–Al(l)": [1.84, 1.9], "O3–Al(s)": [1.98], "O4–Al(l)": [1.79, 1.82], "O5–Al(l)": [1.79, 1.79]}, "own_bonds_Å": {"Ru1–O2": 2.05, "Ru1–O3": 2.15, "Ru1–O4": 2.24, "Ru1–O5": 2.17}, "bader_charge_e": "not given, as its basins were doubtful", "work_function_eV": {"the_layer_alone": 4.3, "with_it": 4.48}, "wavenumbers_cm-1": "113 146 199 270 297 310 354 417 436 466 477 508 541 567 635", "structure_Å": "Ru1 0.00 0.00 3.22; O2 0.12 2.03 3.46; O3 1.68 0.03 1.88; O4 -1.85 0.46 4.40; O5 0.64 -2.08 3.22; Al(l) -1.67 2.02 3.48; Al(l) -1.23 -0.09 1.31; Al(l) -2.87 -0.57 3.34; Al(l) 1.77 -1.80 1.85; Al(l) 0.99 2.89 2.14; Al(s) 1.19 0.39 0.00; Al(l) 3.23 1.12 2.00; Al(l) -0.19 -3.55 2.63"}, "doubts": ["Some of these results are doubtful; see the notes after them."], "notes_on_the_results": {"doubts": ["RuO4* moves an atom of the slab or the layer by 0.98 Å, so it doesn't simply lie on the face as that was cut.", "In rev-vdW-DF2 4 of 5 starts of RuO4* didn't stay as they were. The lowest of those became RuO3* + O*, 0.96 eV below the given state, which may be short-lived.", "On PET-MAD 34 of 112 starts of RuO4* broke up, so it may split as it lands. Its state is only the lowest that stayed whole.", "RuO4* on the clean face moves an atom of the slab by 0.77 Å, so it doesn't simply lie on the face as that was cut.", "The layer itself may not last. In rev-vdW-DF2 a structure of it in which a copy rose out of contact with the slab lay 0.46 eV lower, and was set aside."]}, "run_times": ["a search for a fragment's layers with the learned potential PET-MAD (108 atoms): 731 s on 16 vCPUs (AMD EPYC).", "anneals by molecular dynamics, and relaxations with a learned potential, and not DFT (100 atoms): 118 s on one shared H100.", "relaxations with a learned potential, and not DFT, 2 runs (100 to 105 atoms): 1 to 49 s each on one shared H100.", "rev-vdW-DF2 relaxation of a slab in our DFT code, 10 runs (100 to 105 atoms): 37 to 368 s each on 16 vCPUs (AMD EPYC, Intel Xeon).", "rev-vdW-DF2 single point on a slab in our DFT code, with a search for lower electronic states, 4 runs (100 to 105 atoms): 85 to 579 s each on 16 vCPUs (AMD EPYC, Intel Xeon).", "a search for a fragment's poses with the learned potential PET-MAD (105 atoms): 1,579 s on 16 vCPUs (AMD EPYC).", "r²SCAN+rVV10 single point on a slab in our DFT code, with a search for lower electronic states, 2 runs (100 to 105 atoms): 182 to 659 s each on 16 vCPUs (Intel Xeon).", "optB88-vdW single point on a slab in our DFT code, with a search for lower electronic states, 2 runs (100 to 105 atoms): 37 to 89 s each on 16 vCPUs (AMD EPYC, Intel Xeon).", "RPBE single point on a slab in our DFT code, with a search for lower electronic states, 2 runs (100 to 105 atoms): 67 to 78 s each on 16 vCPUs (Intel Xeon).", "rev-vdW-DF2 force constants of an adsorbate by finite differences in our DFT code (105 atoms): 416 s on 16 vCPUs (AMD EPYC)."]}